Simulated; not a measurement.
{"formula": "Rb4ThMo4O16", "space_group": "C2/c", "property": "band gap", "method": {"name": "HSE06, without phonons or spin–orbit coupling, but for the values that name the coupling", "program": "dft"}, "notes": ["The change that spin–orbit coupling makes to the gap is from HSE06 made self-consistent with it.", "Coordinates of k are in the reciprocal axes of the conventional cell."], "structure": {"cell": {"a": 26.921, "b": 6.39, "c": 11.408, "beta": 114.05}, "sites": [["Rb", "8f", 0.1106, 0.2483, 0.2058], ["Rb", "8f", 0.2253, 0.2523, 0.6494], ["Th", "4e", 0, 0.7475, 0.25], ["Mo", "8f", 0.0509, 0.2453, 0.474], ["Mo", "8f", 0.1637, 0.2176, 0.9182], ["O", "8f", 0.0027, 0.0535, 0.381], ["O", "8f", 0.0318, 0.362, 0.5919], ["O", "8f", 0.0554, 0.4408, 0.3678], ["O", "8f", 0.0911, 0.1583, 0.8393], ["O", "8f", 0.114, 0.1328, 0.5546], ["O", "8f", 0.1806, 0.4221, 0.8389], ["O", "8f", 0.1834, 0.2852, 0.0804], ["O", "8f", 0.1976, 0.01, 0.4051]], "relaxed_in": "r²SCAN", "starting_structure": "a measured one from the Crystallography Open Database"}, "values": {"band_gap_eV": 5.15, "gap_type": "direct", "valence_top_at": "zone-boundary point k = (1, 0, 0)", "conduction_bottom_at": "zone-boundary point k = (1, 0, 0)", "least_direct_gap_eV": 5.15, "band_gap_with_spin_orbit_eV": 5.15, "least_direct_gap_with_spin_orbit_eV": 5.15}, "ground_state": {"method": "r²SCAN", "program": "dft", "energy_above_hull_meV_per_atom": 0, "band_gap_eV": 4.08, "band_gap_with_spin_orbit_eV": 4.08, "magnetic_order": "none"}, "notes_on_the_results": {"notes": ["The conduction bands are as low at Γ, to within 0.01 eV."], "on_the_method": {"known_error": "In our tests on 35 oxides of early transition metals to which it gave over 4 eV, HSE06's gap was always wider than the measured one, mostly an edge of absorption, by 1.0 eV on average."}}, "run_times": {"this_property": ["HSE06 single point with band energies, 2 runs (50 atoms): 22 s (6 k-points, bands at 2 k-points) and 47 s (9 k-points, bands at 7 k-points) on 32 vCPUs (AMD EPYC).", "HSE06+SOC single point with band energies (50 atoms, 6 k-points, bands at 2 k-points): 3.4 min on 32 vCPUs (AMD EPYC).", "Together these used 2.4 vCPU-hours."]}}